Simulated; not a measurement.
{"formula": "Nb6MnRh", "space_group": "Pm-3", "property": "magnetic ordering temperature, exchange couplings and magnons", "method": {"name": "r²SCAN linear response, with a classical Monte Carlo", "program": "The DFT code and UppASD 6.0.2"}, "notes": ["The spins are turned slightly, with all the electrons free to relax, and the energy is mapped on E = −Σ J e·e over pairs of unit vectors, so a positive J favours parallel spins.", "The Curie–Weiss temperature is much rougher than an ordering temperature, and can have the wrong sign where couplings compete.", "A coupling's neighbours are the number of such pairs that an atom of its first site has, on average.", "The remaining notes are on the crystal's structure and ground state.", "r²SCAN can give a metal moments that are too large, or that the real one lacks, and can choose the wrong order."], "caution": "Some of these results are doubtful; see the notes after them.", "structure": {"cell": {"a": 5.153}, "sites": [["Nb", "6f", 0.2506, 0, 0.5], ["Mn", "1a", 0, 0, 0], ["Rh", "1b", 0.5, 0.5, 0.5]], "relaxed_in": "r²SCAN", "starting_structure": "a calculated one, made by putting other elements into a structure from the Materials Project or the Crystallography Open Database and relaxing it with the learned potential PET-OMat"}, "values": {"neel_temperature_K": 178, "mean_field_temperature_K": 348, "curie_weiss_temperature_K": -284, "model_keeps_the_order": true, "magnon_bandwidth_meV": 92, "mean_spins_with_what_they_induce_μB": {"Mn": 2.51}, "chief_couplings": [{"pair": "Mn–Mn", "distance_Å": 5.15, "neighbours": 6, "spins": "opposed", "J_meV": -17.1}, {"pair": "Mn–Mn", "distance_Å": 7.29, "neighbours": 12, "spins": "parallel", "J_meV": 1.3}, {"pair": "Mn–Mn", "distance_Å": 10.31, "neighbours": 6, "spins": "parallel", "J_meV": -2.1}, {"pair": "Mn–Mn", "distance_Å": 11.52, "neighbours": 12, "spins": "opposed", "J_meV": 1.5}, {"pair": "Mn–Mn", "distance_Å": 11.52, "neighbours": 12, "spins": "opposed", "J_meV": 0.1}, {"pair": "Mn–Mn", "distance_Å": 12.62, "neighbours": 24, "spins": "parallel", "J_meV": 0.3}]}, "ground_state": {"method": "r²SCAN", "program": "dft", "energy_above_hull_meV_per_atom": 4, "magnetic_order": "antiferromagnetic"}, "notes_on_the_results": {"notes": ["In this calculation it is a metal.", "All of one atom's couplings add up to: Mn +89.9 meV. In such a sum each counts as positive where it favours this order. The model fades them out between 12 and 24 Å, and each sum is of the faded ones, though the chief couplings are given whole. In the model, parallel spins lie 82 meV per spin above this order, with the structure held.", "In the model this order is stable against every small turn, so no spiral, canting or other order lies lower.", "The order's stiffness depends on distant couplings, which fade out of the model between 12 and 24 Å, so the Monte Carlo's figure is rough. Couplings that oppose this order cancel 34% of those that favour it. The Monte Carlo's figure is sensitive to errors in that share.", "The magnons are from linear spin-wave theory without anisotropy, and long waves travel at 11 km/s. But the long waves depend too much on distant couplings for that to be given as a value. The higher magnons would be broadened by the electrons' spin flips.", "The response is on a k-mesh of 343 points, with a smearing of 0.1 eV.", "A metal's distant couplings converge slowly. In our test on 142 metals of up to 16 atoms, by the force theorem, a k-mesh 1.5 times as fine, with the couplings faded out by 36 Å, changed the mean-field temperature by a median 1%. It changed those stiffnesses and magnon speeds that we would give as values by a median 3%, and one in ten by over 14%, and it reversed the order's stability against small turns in 9 of the metals."]}, "run_times": {"this_property": ["r²SCAN single point (16 atoms, 4×4×4 k-mesh, spin-polarised, light settings): 16 s on 4 vCPUs (Intel Xeon).", "r²SCAN single point with exchange couplings (16 atoms, 7×7×7 k-mesh, spin-polarised): 8.5 min on 8 vCPUs (Intel Xeon).", "UppASD, classical Heisenberg Monte Carlo temperature scan with the model's ground state and spin waves (2 spins and 436 couplings per cell, supercells of some thousands of spins): 3.5 min on 2 vCPUs (AMD EPYC).", "Together these used 76 vCPU-minutes."]}}